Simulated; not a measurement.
{"formula": "HfCuGe2", "space_group": "P4/nmm", "property": "electric field gradients and quadrupole couplings", "method": {"name": "r²SCAN", "program": "dft", "known_error": "In our tests on 74 crystals, 83 quadrupole couplings of various elements lay typically 10% from the measured ones, and within 25% four times in five, though small ones can be far off."}, "notes": ["The gradients are for atoms at rest. Vzz is the tensor's principal value of largest size. A coupling is the size of eQVzz/h, for the isotope's tabulated quadrupole moment Q (Stone, IAEA, INDC(NDS)-0833, 2021). A site's number counts its element's sites in the structure's order.", "Spin–orbit coupling is left out, which can move the gradients at and beside Hf. In our tests it moved some heavy elements' by next to nothing, and Bi's in Bi₂Se₃ by over half."], "caution": "Some of these results are doubtful; see the notes after them.", "structure": {"origin_choice": 2, "cell": {"a": 3.766, "c": 9.101}, "sites": [["Hf", "2c", 0.25, 0.25, 0.2627], ["Cu", "2a", 0.75, 0.25, 0], ["Ge", "2b", 0.75, 0.25, 0.5], ["Ge", "2c", 0.25, 0.25, 0.8256]], "relaxed_in": "r²SCAN", "starting_structure": "a calculated one from the Materials Project"}, "values": {"sites": {"Hf": {"Vzz_1e21_V_per_m2": -1.09, "asymmetry": 0.0, "isotope": "177Hf", "quadrupole_coupling_size_MHz": 88.6, "highest_NQR_line_MHz": 19.0}, "Cu": {"Vzz_1e21_V_per_m2": 1.18, "asymmetry": 0.0, "Vzz_axis": "along c", "isotope": "63Cu", "quadrupole_coupling_size_MHz": 6.28, "highest_NQR_line_MHz": 3.14}, "Ge1": {"Vzz_1e21_V_per_m2": -13.1, "asymmetry": 0.0, "isotope": "73Ge", "quadrupole_coupling_size_MHz": 62.3, "highest_NQR_line_MHz": 10.4}, "Ge2": {"Vzz_1e21_V_per_m2": 9.98, "asymmetry": 0.0, "isotope": "73Ge", "quadrupole_coupling_size_MHz": 47.3, "highest_NQR_line_MHz": 7.88}}}, "ground_state": {"method": "r²SCAN", "program": "dft", "energy_above_hull_meV_per_atom": 0, "magnetic_order": "none"}, "notes_on_the_results": {"notes": ["By Löwdin's projections, Cu's d orbitals hold 9.70 electrons, and dxy + dx²−y² − (dxz + dyz)/2 − dz² is +0.03, with z along the axis of Vzz. These counts move charge from anions to cations, so they compare only between sites with like neighbours, and to about 0.03 electron. A positive imbalance makes Vzz more positive, but uneven p orbitals, which aren't counted, often outweigh it.", "At Hf, Ge1 and Ge2, a coarser mesh of k-points may change the gradient by up to a quarter, or by 0.04 × 10²¹ V/m² where it is small."]}, "run_times": {"this_property": ["r²SCAN single point with electric field gradients (8 atoms, 2,904 k-points): 19 s on 16 vCPUs (AMD EPYC).", "r²SCAN single point with electric field gradients (8 atoms, 1,440 k-points): 37 s on 4 vCPUs (AMD EPYC).", "r²SCAN single point (8 atoms, 726 k-points): 28 s on 4 vCPUs (AMD EPYC).", "Together these used 9.4 vCPU-minutes."]}}